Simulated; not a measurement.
{"formula": "Cs2NiBr5", "space_group": "I4mm", "property": "orbital make-up of the electronic states", "method": {"name": "r²SCAN+U+rVV10 (U = 2.4 eV on Ni), with Löwdin's projections of the states", "program": "our DFT code", "known_error": "In our tests on eleven compounds of Cr to Ni, VASP's U, which acts on other orbitals than our DFT code's, gave the d states 1 to 9 points more of the valence edge, in one made the lowest empty state another band's, and moved the d states' centre up by up to 0.4 eV and the anion's p down by up to 0.6 in the five where those were compared, while another choice of orbitals often changes a share by 10 to 60% of itself."}, "notes": ["Our DFT code projects the states on free atoms' orbitals, made orthogonal by Löwdin's method, and our own script averages over energy, so counts and shares are approximate.", "A shell's centre is the mean energy of the middle 80% of its filled states, over all its element's atoms, and its marks are the means around their 10% and 90% points. Its count includes its share of the bonds, so a formally empty shell has one too.", "Energies are from the valence-band top, and states are counted down to −12 eV, or −17 for Cs 5p and Br 4p. A shell may have gaps between its marks, so its centre is a mean and needn't be a level. Weight in a distant band can pull a mark far out, and the centre too.", "The U lowers the filled states of the shell that it acts on and raises the empty ones, so these figures depend on its size.", "The shares of the highest filled and the lowest empty state are means over any states that are degenerate with them. Those within 0.3 eV can differ, since a flatter band nearby can outweigh that state.", "The rest of the states lies in shells that aren't named, such as most elements' outer s, or in no orbital, as between the atoms. Most metals' empty p shells aren't projected on, so their neighbours' counts and shares take in part of that weight.", "The empty d shell of Cs isn't projected on, so the other atoms' shares take in part of that weight.", "These states are calculated without spin–orbit coupling, which would split Br 4p and Cs 5p.", "The remaining notes are on the crystal's structure and ground state.", "In our tests on five chlorides and bromides, the gap in r²SCAN with a U was up to 1.5 eV too narrow.", "r²SCAN+U+rVV10 can choose the wrong magnetic order, or give one to a crystal that really has none."], "caution": "The crystal's structure or ground state is in some doubt; see the notes after the results.", "structure": {"cell": {"a": 7.527, "c": 10.152}, "sites": [["Cs", "4b", 0, 0.5, 0], ["Ni", "2a", 0, 0, 0.2149], ["Br", "2a", 0, 0, 0.9721], ["Br", "8c", 0.2239, 0.2239, 0.2514]], "relaxed_in": "r²SCAN+U+rVV10 (U = 2.4 eV on Ni)", "starting_structure": "a calculated one from the Open Quantum Materials Database"}, "values": {"filled_shells": {"Cs 5p": {"electrons_per_atom": 6.0, "centre_eV": -6.67, "lower_mark_eV": -6.8, "upper_mark_eV": -6.5}, "Ni 3d": {"electrons_per_atom": 8.3, "centre_eV": -3.47, "lower_mark_eV": -4.8, "upper_mark_eV": -1.3}, "Br 4p": {"electrons_per_atom": 5.5, "centre_eV": -1.47, "lower_mark_eV": -3.4, "upper_mark_eV": -0.3}}, "shares_within_0.3_eV_of_the_valence_band_top_percent": {"Br 4p": 97, "Ni 3d": 2, "the rest": 1}, "shares_within_0.3_eV_of_the_conduction_band_bottom_percent": {"Br 4p": 84, "Ni 3d": 15, "the rest": 1}, "shares_of_the_highest_filled_state_percent": {"Br 4p": 96, "Ni 3d": 3, "the rest": 1}, "shares_of_the_lowest_empty_state_percent": {"Br 4p": 83, "Ni 3d": 15, "the rest": 2}, "other_spins_edge_below_the_valence_band_top_eV": 0.03, "other_spins_edge_above_the_conduction_band_bottom_eV": 1.53, "top_and_bottom_have_opposite_spins": false}, "ground_state": {"method": "r²SCAN+U+rVV10", "program": "our DFT code", "energy_above_hull_meV_per_atom": 100, "magnetic_order": "ferromagnetic"}, "notes_on_the_results": {"notes": ["The highest energy at which Cs 5p holds most of the states is −6.53 eV, and the next band begins 1.45 eV above that.", "The remaining notes are on the crystal's structure and ground state.", "The electrons with a U may settle in several states, and this is the lowest that a search found in this cell."]}, "run_times": {"this_property": ["Our DFT code, r²SCAN+U+rVV10 single point with density of states (8 atoms, 6×6×6 k-mesh, 11×11×11 k-mesh for the density of states, spin-polarised): 93 s on 16 vCPUs (Intel Xeon)."]}}